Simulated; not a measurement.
{"material": "amorphous Ti₀.₆Ta₀.₄O₂.₂ on Si", "family": "amorphous insulators on silicon, germanium and other cubic channels", "design": {"channel": "Si", "host": "Ti", "guest": "Ta", "share": 0.4, "nitrogen": 0}, "what": "one periodic stack of amorphous Ti₀.₆Ta₀.₄O₂.₂ and Si(001), with two interfaces", "formula": "Ta14Ti21O93Si88", "method": "A stack is periodic, with two abrupt interfaces on Si(001), and has no native oxide, interlayer, hydrogen or fixed charge. The insulator has just enough extra anions to take the electrons of the faces' cut bonds. The insulator was melted and quenched between the faces by the learned potential PET-MAD, with every mass set to 25 u, under restraints that keep the channel whole, its back bonds free of anions, the anions apart and the film unpolarised. Then r²SCAN relaxed it for up to about eight steps at one k-point, with the channel's inner planes held, and lined up the two sides by the potentials at their atoms. The insulator's edges are medians over 6 cells of the glass alone, which PET-MAD quenched and r²SCAN relaxed. They are from PBE0 with 1/ε∞ of exact exchange, in one snapshot of PET-MAD's zero-point and 300 K vibrations. The channel's edges are HSE06's at r²SCAN's lattice, with the valence edge raised as spin–orbit coupling raises r²SCAN's. The code is our DFT code, but for the channel's lattice and spin–orbit shift and the glass's ε∞, which are VASP's.", "check_against_measurements": {"summary": "This method failed its check, against internal photoemission from one group on 12 channels and photoemission from seven groups on silicon. Between channels, a change in the insulator's conduction edge over the channel's valence edge was 0.68 eV off (root mean square), where 0.5 was allowed and predicting no change gives 0.70. A change of insulator was 0.69 eV off for electrons, against 0.64, and 0.87 for holes, against 0.92. Without silica, both were about twice as far off as predicting no change. Against internal photoemission, the conduction edges of insulators other than silica lay 0.5 eV too low on silicon, on average, and 0.5 eV too high on germanium. Barriers for holes were 0.7 eV too high on average, and Al₂O₃'s and HfO₂'s on silicon 0.9 to 2.3 eV too high. Nine of the alloy channels weren't compared, SiGe among them. The channel's gap, which the barrier for electrons subtracts, is unchecked, as are the density, the permittivity and the bonds.", "properties": {}}, "caveats": ["The potential feels no long-range field, and it sets where the ions near the interface end up, and so the interface's dipole. Melting eight pairs again in r²SCAN moved their mean barriers by up to 0.7 eV, and the standard errors leave that out.", "A stack has a gap if r²SCAN gives it over 0.3 eV at its one k-point. The others are averaged in, and the mean is unsound if they are the majority.", "By our own rule, a cell is partly crystallised if its cations' strongest Bragg peak is over half a perfect crystal's. Glassy ones have 0.15 to 0.4 of it, and some lie between.", "The hybrid's gaps of these glasses can miss those of real films by about 2 eV either way. Silica's is 9.9 eV against a measured 8.9 (Afanas'ev and Stesmans, 2000)."], "against_photoemission": "This very pair wasn't compared. In the check's TiO₂ on Si, the barrier for holes is 1.13 eV above one group's measured value. This design may miss by another amount.", "this_stack": {"electron_barrier_ev": 0.325, "hole_barrier_ev": 3.537, "r2scan_gap_at_one_k_point_ev": 0.454}, "mean_of_all_stacks": {"electron_barrier_ev": null, "hole_barrier_ev": null, "percent_with_a_gap": 40.0}, "partly_crystallised": false, "strongest_bragg_peak_of_the_cations": 0.239, "mean_atom_of_the_channel_faces": {"bonds_to_insulator_anions": 2.0, "bonds_to_insulator_cations": 0.0, "bonds_along_the_face": 0.0, "share_with_under_four_bonds": 0.0}, "largest_force_left_ev_angstrom": 0.076, "quench_ps": 14.1, "structure_from_learned_potential": {"lattice_angstrom": [[10.88, 0.0, 0.0], [0.0, 10.88, 0.0], [0.0, 0.0, 31.595]], "sites_fractional": [["Si", 0.0195, 0.0236, 0.4329], ["Si", 0.2316, 0.2246, 0.4297], ["Si", 0.975, 0.481, 0.4281], ["Si", 0.2822, 0.7646, 0.4311], ["Si", 0.4798, 0.9786, 0.4304], ["Si", 0.7701, 0.2741, 0.4294], ["Si", 0.5161, 0.5323, 0.4294], ["Si", 0.7311, 0.7273, 0.4276], ["Si", 0.1269, 0.3749, 0.3888], ["Si", 0.3725, 0.1187, 0.3868], ["Si", 0.1255, 0.8721, 0.3921], ["Si", 0.3798, 0.6314, 0.3836], ["Si", 0.6192, 0.3766, 0.3894], ["Si", 0.8768, 0.1261, 0.3883], ["Si", 0.6248, 0.8754, 0.3874], ["Si", 0.8721, 0.6221, 0.3848], ["Si", 0.0013, 0.2514, 0.3446], ["Si", 0.2459, 0.9949, 0.3448], ["Si", 0.0019, 0.7512, 0.3458], ["Si", 0.2503, 0.5002, 0.345], ["Si", 0.4981, 0.2488, 0.3456], ["Si", 0.7511, 0.0012, 0.3454], ["Si", 0.5042, 0.7544, 0.3423], ["Si", 0.7453, 0.4966, 0.3438], ["Si", 0.125, 0.125, 0.3013], ["Si", 0.375, 0.375, 0.3013], ["Si", 0.125, 0.625, 0.3013], ["Si", 0.375, 0.875, 0.3013], ["Si", 0.625, 0.125, 0.3013], ["Si", 0.875, 0.375, 0.3013], ["Si", 0.625, 0.625, 0.3013], ["Si", 0.875, 0.875, 0.3013], ["Si", 0.0, 0.0, 0.2583], ["Si", 0.25, 0.25, 0.2583], ["Si", 0.0, 0.5, 0.2583], ["Si", 0.25, 0.75, 0.2583], ["Si", 0.5, 0.0, 0.2583], ["Si", 0.75, 0.25, 0.2583], ["Si", 0.5, 0.5, 0.2583], ["Si", 0.75, 0.75, 0.2583], ["Si", 0.125, 0.375, 0.2152], ["Si", 0.375, 0.125, 0.2152], ["Si", 0.125, 0.875, 0.2152], ["Si", 0.375, 0.625, 0.2152], ["Si", 0.625, 0.375, 0.2152], ["Si", 0.875, 0.125, 0.2152], ["Si", 0.625, 0.875, 0.2152], ["Si", 0.875, 0.625, 0.2152], ["Si", 0.0, 0.25, 0.1722], ["Si", 0.25, 0.0, 0.1722], ["Si", 0.0, 0.75, 0.1722], ["Si", 0.25, 0.5, 0.1722], ["Si", 0.5, 0.25, 0.1722], ["Si", 0.75, 0.0, 0.1722], ["Si", 0.5, 0.75, 0.1722], ["Si", 0.75, 0.5, 0.1722], ["Si", 0.125, 0.125, 0.1291], ["Si", 0.375, 0.375, 0.1291], ["Si", 0.125, 0.625, 0.1291], ["Si", 0.375, 0.875, 0.1291], ["Si", 0.625, 0.125, 0.1291], ["Si", 0.875, 0.375, 0.1291], ["Si", 0.625, 0.625, 0.1291], ["Si", 0.875, 0.875, 0.1291], ["Si", 0.0018, 0.9994, 0.0875], ["Si", 0.2469, 0.2485, 0.0862], ["Si", 0.0062, 0.4927, 0.0851], ["Si", 0.2431, 0.7514, 0.0851], ["Si", 0.5018, 0.0014, 0.0864], ["Si", 0.7391, 0.2579, 0.0842], ["Si", 0.4959, 0.5044, 0.0833], ["Si", 0.7505, 0.7447, 0.0869], ["Si", 0.1128, 0.3498, 0.0393], ["Si", 0.3773, 0.1303, 0.0441], ["Si", 0.1213, 0.8807, 0.0412], ["Si", 0.3506, 0.6146, 0.0408], ["Si", 0.6227, 0.3919, 0.0352], ["Si", 0.8629, 0.1139, 0.0488], ["Si", 0.6165, 0.8622, 0.0454], ["Si", 0.8841, 0.6268, 0.045], ["Si", 0.9558, 0.2312, 0.9969], ["Si", 0.2725, 0.9869, 0.0017], ["Si", 0.9752, 0.7742, 0.9993], ["Si", 0.2353, 0.4691, 0.9947], ["Si", 0.4614, 0.2849, 0.999], ["Si", 0.7629, 0.9699, 0.0069], ["Si", 0.4629, 0.7631, 0.0048], ["Si", 0.8033, 0.4852, 0.9962], ["O", 0.8972, 0.5578, 0.5582], ["O", 0.6624, 0.7262, 0.8883], ["O", 0.0108, 0.3783, 0.801], ["Ti", 0.2567, 0.6076, 0.8531], ["O", 0.1535, 0.6919, 0.686], ["O", 0.7245, 0.9722, 0.6161], ["O", 0.0458, 0.9853, 0.899], ["O", 0.38, 0.8731, 0.4458], ["O", 0.7794, 0.5318, 0.7751], ["O", 0.7274, 0.1587, 0.8938], ["O", 0.2053, 0.3668, 0.7475], ["O", 0.484, 0.9451, 0.5833], ["Ta", 0.5906, 0.0959, 0.9242], ["O", 0.2335, 0.9217, 0.5434], ["O", 0.1587, 0.2304, 0.8861], ["O", 0.2025, 0.1831, 0.5498], ["O", 0.2759, 0.9256, 0.6949], ["O", 0.1235, 0.487, 0.8716], ["Ti", 0.8075, 0.6613, 0.5905], ["O", 0.937, 0.1617, 0.8545], ["O", 0.7873, 0.7879, 0.5595], ["Ta", 0.5621, 0.0045, 0.6332], ["O", 0.8694, 0.0752, 0.7439], ["O", 0.7529, 0.0173, 0.8201], ["O", 0.9845, 0.908, 0.8149], ["O", 0.405, 0.6045, 0.6594], ["O", 0.0703, 0.1405, 0.7882], ["Ti", 0.3378, 0.2614, 0.528], ["Ti", 0.9252, 0.0521, 0.8013], ["Ti", 0.1368, 0.0055, 0.6758], ["O", 0.4839, 0.1856, 0.536], ["O", 0.9086, 0.6924, 0.6378], ["O", 0.3543, 0.3801, 0.9823], ["O", 0.7546, 0.2816, 0.8079], ["Ti", 0.8299, 0.0905, 0.5972], ["Ti", 0.8975, 0.0678, 0.9037], ["O", 0.1462, 0.5082, 0.9558], ["Ta", 0.6396, 0.1276, 0.5148], ["O", 0.4144, 0.6969, 0.5449], ["O", 0.5483, 0.651, 0.7907], ["Ta", 0.0376, 0.3303, 0.8611], ["O", 0.2975, 0.7969, 0.6197], ["O", 0.7035, 0.0451, 0.9675], ["Ti", 0.8633, 0.8738, 0.5109], ["O", 0.679, 0.2955, 0.7223], ["Ta", 0.5088, 0.7687, 0.9031], ["O", 0.8754, 0.3748, 0.441], ["O", 0.1313, 0.7133, 0.8768], ["Ti", 0.4055, 0.0699, 0.8235], ["O", 0.9073, 0.6586, 0.8777], ["Ta", 0.3312, 0.5749, 0.5163], ["O", 0.5334, 0.3881, 0.7957], ["O", 0.8274, 0.7559, 0.7226], ["O", 0.0176, 0.5449, 0.4714], ["Ti", 0.4336, 0.7736, 0.7925], ["O", 0.8783, 0.1519, 0.6496], ["Ti", 0.0019, 0.7527, 0.8432], ["O", 0.8678, 0.8762, 0.9883], ["Ti", 0.682, 0.3864, 0.7728], ["O", 0.5666, 0.3792, 0.6512], ["O", 0.6333, 0.5954, 0.7105], ["Ti", 0.1878, 0.0687, 0.9021], ["O", 0.6555, 0.6137, 0.616], ["O", 0.3876, 0.6524, 0.886], ["O", 0.432, 0.1082, 0.7169], ["Ta", 0.5282, 0.2374, 0.6891], ["O", 0.5004, 0.8873, 0.6706], ["O", 0.7162, 0.231, 0.4755], ["Ti", 0.6623, 0.1558, 0.8314], ["Ta", 0.5655, 0.5469, 0.6596], ["O", 0.508, 0.2149, 0.9557], ["Ta", 0.9699, 0.7234, 0.6903], ["O", 0.8656, 0.3498, 0.9943], ["O", 0.6565, 0.1053, 0.6828], ["O", 0.1749, 0.5774, 0.5433], ["O", 0.3673, 0.8733, 0.9917], ["O", 0.6284, 0.6259, 0.4423], ["Ti", 0.8141, 0.1753, 0.7031], ["O", 0.959, 0.0315, 0.565], ["O", 0.9576, 0.9793, 0.4762], ["Ti", 0.7087, 0.8585, 0.8494], ["O", 0.9532, 0.1571, 0.952], ["Ti", 0.1302, 0.0405, 0.5645], ["O", 0.477, 0.1575, 0.6364], ["O", 0.5171, 0.9378, 0.9221], ["O", 0.003, 0.7753, 0.5229], ["O", 0.0208, 0.6458, 0.7996], ["O", 0.7329, 0.987, 0.5204], ["O", 0.3844, 0.7551, 0.7325], ["Ta", 0.6844, 0.7159, 0.7576], ["O", 0.5144, 0.1323, 0.8688], ["O", 0.1269, 0.1538, 0.7015], ["O", 0.542, 0.0447, 0.4706], ["O", 0.9364, 0.3956, 0.9007], ["O", 0.4407, 0.5087, 0.4728], ["Ta", 0.3617, 0.3598, 0.7794], ["O", 0.0175, 0.8939, 0.6874], ["Ta", 0.3092, 0.7462, 0.6779], ["O", 0.7958, 0.7823, 0.4694], ["O", 0.8522, 0.549, 0.9529], ["O", 0.1259, 0.1258, 0.4445], ["O", 0.8067, 0.9257, 0.8915], ["O", 0.5876, 0.8567, 0.7504], ["Ti", 0.357, 0.8428, 0.5698], ["O", 0.256, 0.6779, 0.472], ["O", 0.2908, 0.7213, 0.8125], ["O", 0.0242, 0.7154, 0.9558], ["Ti", 0.4375, 0.9481, 0.7263], ["O", 0.7742, 0.7656, 0.8084], ["O", 0.9227, 0.3099, 0.7233], ["Ti", 0.0221, 0.6144, 0.5237], ["O", 0.5169, 0.711, 0.9602], ["O", 0.2371, 0.0517, 0.9572], ["Ta", 0.074, 0.2569, 0.7454], ["O", 0.7241, 0.1851, 0.5671], ["O", 0.982, 0.5646, 0.7189], ["Ta", 0.0032, 0.572, 0.919], ["O", 0.3751, 0.947, 0.7818], ["O", 0.1574, 0.0299, 0.6205], ["O", 0.3547, 0.4194, 0.5445], ["O", 0.5271, 0.8602, 0.8424], ["O", 0.5499, 0.1181, 0.793], ["O", 0.2988, 0.0109, 0.8652], ["O", 0.4334, 0.3513, 0.722], ["Ti", 0.9502, 0.5209, 0.7719], ["O", 0.3012, 0.2732, 0.4719], ["O", 0.3264, 0.2117, 0.8058], ["O", 0.3083, 0.479, 0.817]]}, "structure_after_r2scan": {"lattice_angstrom": [[10.88, 0.0, 0.0], [0.0, 10.88, 0.0], [0.0, 0.0, 31.595]], "sites_fractional": [["Si", 0.0277, 0.0321, 0.4307], ["Si", 0.2369, 0.232, 0.4292], ["Si", 0.9772, 0.4784, 0.4282], ["Si", 0.2826, 0.7684, 0.4295], ["Si", 0.4828, 0.9782, 0.431], ["Si", 0.7711, 0.276, 0.4318], ["Si", 0.5197, 0.5379, 0.428], ["Si", 0.7357, 0.7295, 0.4263], ["Si", 0.1276, 0.3758, 0.3882], ["Si", 0.3778, 0.1223, 0.388], ["Si", 0.1273, 0.8757, 0.3913], ["Si", 0.38, 0.6331, 0.3831], ["Si", 0.6214, 0.3776, 0.3907], ["Si", 0.8774, 0.1306, 0.3891], ["Si", 0.6283, 0.8784, 0.3877], ["Si", 0.876, 0.6215, 0.3852], ["Si", 0.0015, 0.2525, 0.3442], ["Si", 0.2502, 0.998, 0.3449], ["Si", 0.0032, 0.7522, 0.3454], ["Si", 0.2508, 0.5012, 0.3444], ["Si", 0.5012, 0.2507, 0.3456], ["Si", 0.7534, 0.004, 0.3452], ["Si", 0.5058, 0.7566, 0.3423], ["Si", 0.7469, 0.4974, 0.344], ["Si", 0.125, 0.125, 0.3013], ["Si", 0.375, 0.375, 0.3013], ["Si", 0.125, 0.625, 0.3013], ["Si", 0.375, 0.875, 0.3013], ["Si", 0.625, 0.125, 0.3013], ["Si", 0.875, 0.375, 0.3013], ["Si", 0.625, 0.625, 0.3013], ["Si", 0.875, 0.875, 0.3013], ["Si", 0.0, 0.0, 0.2583], ["Si", 0.25, 0.25, 0.2583], ["Si", 0.0, 0.5, 0.2583], ["Si", 0.25, 0.75, 0.2583], ["Si", 0.5, 0.0, 0.2583], ["Si", 0.75, 0.25, 0.2583], ["Si", 0.5, 0.5, 0.2583], ["Si", 0.75, 0.75, 0.2583], ["Si", 0.125, 0.375, 0.2152], ["Si", 0.375, 0.125, 0.2152], ["Si", 0.125, 0.875, 0.2152], ["Si", 0.375, 0.625, 0.2152], ["Si", 0.625, 0.375, 0.2152], ["Si", 0.875, 0.125, 0.2152], ["Si", 0.625, 0.875, 0.2152], ["Si", 0.875, 0.625, 0.2152], ["Si", 0.0, 0.25, 0.1722], ["Si", 0.25, 0.0, 0.1722], ["Si", 0.0, 0.75, 0.1722], ["Si", 0.25, 0.5, 0.1722], ["Si", 0.5, 0.25, 0.1722], ["Si", 0.75, 0.0, 0.1722], ["Si", 0.5, 0.75, 0.1722], ["Si", 0.75, 0.5, 0.1722], ["Si", 0.125, 0.125, 0.1291], ["Si", 0.375, 0.375, 0.1291], ["Si", 0.125, 0.625, 0.1291], ["Si", 0.375, 0.875, 0.1291], ["Si", 0.625, 0.125, 0.1291], ["Si", 0.875, 0.375, 0.1291], ["Si", 0.625, 0.625, 0.1291], ["Si", 0.875, 0.875, 0.1291], ["Si", 0.0038, 0.9988, 0.0875], ["Si", 0.2491, 0.2465, 0.0863], ["Si", 0.006, 0.4931, 0.0856], ["Si", 0.2455, 0.7513, 0.0847], ["Si", 0.5024, 0.0011, 0.0865], ["Si", 0.7406, 0.2573, 0.0847], ["Si", 0.4964, 0.5041, 0.0834], ["Si", 0.751, 0.7443, 0.0872], ["Si", 0.1146, 0.351, 0.0408], ["Si", 0.3804, 0.13, 0.0433], ["Si", 0.1265, 0.8836, 0.0405], ["Si", 0.3539, 0.6152, 0.0399], ["Si", 0.6236, 0.3903, 0.0357], ["Si", 0.8658, 0.1154, 0.0494], ["Si", 0.6177, 0.8619, 0.0455], ["Si", 0.8841, 0.6258, 0.0451], ["Si", 0.9616, 0.2353, 0.9991], ["Si", 0.2799, 0.9875, 1.0], ["Si", 0.9785, 0.7756, 0.0016], ["Si", 0.2379, 0.4673, 0.9966], ["Si", 0.4641, 0.2856, 0.999], ["Si", 0.7671, 0.9689, 0.0089], ["Si", 0.4677, 0.7631, 0.0038], ["Si", 0.8014, 0.4834, 0.9974], ["O", 0.9276, 0.5747, 0.5552], ["O", 0.6857, 0.734, 0.8886], ["O", 0.0297, 0.3845, 0.8006], ["Ti", 0.2758, 0.6255, 0.8484], ["O", 0.2026, 0.7125, 0.6831], ["O", 0.7783, 0.9817, 0.6251], ["O", 0.07, 0.0023, 0.8957], ["O", 0.3816, 0.874, 0.4453], ["O", 0.8104, 0.5443, 0.7682], ["O", 0.7484, 0.163, 0.897], ["O", 0.2185, 0.3689, 0.747], ["O", 0.5337, 0.9788, 0.5744], ["Ta", 0.6057, 0.103, 0.9255], ["O", 0.268, 0.9554, 0.5429], ["O", 0.1819, 0.2441, 0.8846], ["O", 0.2174, 0.2161, 0.5518], ["O", 0.323, 0.9467, 0.6937], ["O", 0.1408, 0.5087, 0.8734], ["Ti", 0.8478, 0.6806, 0.5885], ["O", 0.9533, 0.174, 0.8543], ["O", 0.8182, 0.811, 0.5604], ["Ta", 0.6102, 0.0467, 0.6246], ["O", 0.9141, 0.1228, 0.7456], ["O", 0.7834, 0.0275, 0.8195], ["O", 0.0118, 0.9163, 0.8107], ["O", 0.449, 0.6308, 0.6532], ["O", 0.1068, 0.1494, 0.7934], ["Ti", 0.3507, 0.2903, 0.5265], ["Ti", 0.9564, 0.0654, 0.8037], ["Ti", 0.1818, 0.0236, 0.6758], ["O", 0.4925, 0.2102, 0.535], ["O", 0.9504, 0.7128, 0.6355], ["O", 0.3553, 0.3787, 0.9819], ["O", 0.7658, 0.3124, 0.8153], ["Ti", 0.8613, 0.1064, 0.6021], ["Ti", 0.9218, 0.0806, 0.9042], ["O", 0.1451, 0.5051, 0.9579], ["Ta", 0.6374, 0.1199, 0.5159], ["O", 0.4356, 0.7276, 0.54], ["O", 0.5975, 0.67, 0.7848], ["Ta", 0.0669, 0.3519, 0.8606], ["O", 0.3472, 0.8348, 0.6167], ["O", 0.7082, 0.0468, 0.9696], ["Ti", 0.878, 0.8788, 0.5069], ["O", 0.7016, 0.3166, 0.7272], ["Ta", 0.5299, 0.776, 0.903], ["O", 0.8758, 0.377, 0.4449], ["O", 0.1663, 0.7506, 0.8575], ["Ti", 0.4389, 0.0808, 0.8207], ["O", 0.9466, 0.6667, 0.8781], ["Ta", 0.3468, 0.5986, 0.516], ["O", 0.5443, 0.419, 0.7938], ["O", 0.8873, 0.7742, 0.7246], ["O", 0.034, 0.5428, 0.4699], ["Ti", 0.475, 0.7865, 0.789], ["O", 0.9113, 0.1904, 0.6507], ["Ti", 0.0172, 0.7539, 0.8339], ["O", 0.8707, 0.8759, 0.989], ["Ti", 0.6991, 0.4093, 0.7767], ["O", 0.6124, 0.4044, 0.6533], ["O", 0.6822, 0.6384, 0.703], ["Ti", 0.2142, 0.081, 0.8992], ["O", 0.6956, 0.6242, 0.609], ["O", 0.4027, 0.6691, 0.883], ["O", 0.4778, 0.1276, 0.7189], ["Ta", 0.5542, 0.2625, 0.6883], ["O", 0.5461, 0.9318, 0.664], ["O", 0.7128, 0.2284, 0.4778], ["Ti", 0.6951, 0.1672, 0.8344], ["Ta", 0.6096, 0.5729, 0.6554], ["O", 0.5161, 0.2217, 0.9547], ["Ta", 0.0183, 0.7391, 0.6873], ["O", 0.8679, 0.3502, 0.9921], ["O", 0.6939, 0.1448, 0.6783], ["O", 0.1947, 0.5989, 0.5458], ["O", 0.3722, 0.8721, 0.9891], ["O", 0.6319, 0.6306, 0.4417], ["Ti", 0.8428, 0.2134, 0.7032], ["O", 0.9889, 0.0613, 0.5677], ["O", 0.9661, 0.9879, 0.4743], ["Ti", 0.7393, 0.8637, 0.8506], ["O", 0.971, 0.1624, 0.9535], ["Ti", 0.1592, 0.0694, 0.5658], ["O", 0.5014, 0.1832, 0.6369], ["O", 0.5319, 0.9438, 0.9207], ["O", 0.0247, 0.7882, 0.5175], ["O", 0.0418, 0.6397, 0.7932], ["O", 0.7574, 0.0015, 0.5186], ["O", 0.4433, 0.7777, 0.7259], ["Ta", 0.7338, 0.7382, 0.7539], ["O", 0.5426, 0.1361, 0.8678], ["O", 0.1505, 0.1647, 0.7032], ["O", 0.54, 0.0333, 0.4753], ["O", 0.9533, 0.3984, 0.8996], ["O", 0.4454, 0.5206, 0.4724], ["Ta", 0.3779, 0.373, 0.7772], ["O", 0.0635, 0.9117, 0.685], ["Ta", 0.3559, 0.7715, 0.6734], ["O", 0.8006, 0.7845, 0.4687], ["O", 0.8459, 0.5481, 0.9524], ["O", 0.1333, 0.1323, 0.445], ["O", 0.8316, 0.9342, 0.8918], ["O", 0.6465, 0.8834, 0.7455], ["Ti", 0.3972, 0.8771, 0.565], ["O", 0.2544, 0.6873, 0.4723], ["O", 0.3395, 0.7125, 0.8023], ["O", 0.0282, 0.7153, 0.9577], ["Ti", 0.4953, 0.9659, 0.722], ["O", 0.8157, 0.774, 0.8095], ["O", 0.9501, 0.3472, 0.7242], ["Ti", 0.0496, 0.6284, 0.5192], ["O", 0.5286, 0.7143, 0.9591], ["O", 0.2548, 0.0555, 0.9547], ["Ta", 0.089, 0.258, 0.7483], ["O", 0.7097, 0.1606, 0.5794], ["O", 0.0258, 0.5762, 0.7113], ["Ta", 0.0017, 0.5696, 0.9239], ["O", 0.424, 0.9575, 0.7782], ["O", 0.1965, 0.0573, 0.6208], ["O", 0.3724, 0.4445, 0.5454], ["O", 0.5583, 0.8667, 0.8407], ["O", 0.5859, 0.1386, 0.7938], ["O", 0.3247, 0.0263, 0.8612], ["O", 0.4487, 0.3712, 0.7192], ["Ti", 0.977, 0.5168, 0.7616], ["O", 0.3048, 0.2896, 0.4708], ["O", 0.3591, 0.2212, 0.8025], ["O", 0.3109, 0.48, 0.8163]]}, "definitions": "The barrier for holes is the channel's valence edge less the insulator's, and that for electrons is the insulator's conduction edge less the channel's. By our own rule, the glass's valence edge passes over one filled level for every 20 anions, which in oxides usually puts it 0.2 to 0.7 eV under the highest, and with nitrogen can put it further. Its conduction edge passes over up to as many empty levels that are spread over fewer than ten atoms.", "notes_on_the_results": {"why_null": "Most of this design's stacks have no gap, so charge can cross their interfaces and pin the line-up. The mean barriers are left null, as are those of each stack with no gap."}, "run_times": ["r²SCAN and HSE06 on the channel's crystal in our DFT code (8 atoms): 26 s on 16 vCPUs (Intel Xeon).", "melt, quench and vibrations of the glass with PET-MAD, 6 runs (96 atoms): 2,387 to 5,076 s each on 4 vCPUs (AMD EPYC).", "r²SCAN relaxation of the glass in our DFT code, 6 runs (96 atoms): 138 to 1,057 s each on 16 vCPUs (AMD EPYC, Intel Xeon).", "levels of the glass in our DFT code, once with HSE06 and twice with dielectric-dependent PBE0, 6 runs (96 atoms): 223 to 655 s each on 16 vCPUs (AMD EPYC, Intel Xeon).", "melt and quench of the insulator on the channel with PET-MAD, 10 runs (216 atoms): 521 to 1,185 s each on 16 vCPUs (AMD EPYC, Intel Xeon).", "r²SCAN relaxation of the stack in our DFT code, 10 runs (216 atoms): 152 to 399 s each on 16 vCPUs (AMD EPYC, Intel Xeon)."]}